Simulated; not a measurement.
{"formula": "Bi3SbTe6", "space_group": "P2_1/m", "property": "surface energy and band edges", "of": {"face": "(1 0 -1)", "termination": "Te, with Bi at 0.71 Å beneath it as cut"}, "method": {"name": "r²SCAN+rVV10 on a slab, with HSE06 for the band edges that are marked so", "program": "dft", "known_error": "In our tests on ten faces, ionisation energies were on average 0.4 eV off in HSE06 and 0.8 in r²SCAN, and up to 1.1 and 1.7 too low (MgO), and seven faces' affinities 0.3 and 0.4 eV off on average, and up to 0.9 and 1.2; the surface energy is untested."}, "notes": ["Layers, chains or molecules can stay where the learned potential left them, with forces under the limit, so the outer atoms' moves are unsure.", "The cut breaks 3.0 Bi–Te (3.10 Å) bonds per nm², for the two new faces together.", "The slab is bare and stoichiometric. A learned potential (PET-OMat) chose its cut and starting positions, from which r²SCAN+rVV10 relaxed it, with its middle held. A reconstruction may have been missed.", "The remaining notes are on the crystal's structure and ground state.", "The ground state's band edges weren't searched for again with spin–orbit coupling, so its gap with that may be too wide. The ground state's two gaps alone don't show whether spin–orbit coupling has inverted the bands.", "Without spin–orbit coupling, the gap in r²SCAN+rVV10 of a compound of Pb, Bi or Po can be far wider than the real one, as it is in PbTe and Bi₂Te₃.", "With spin–orbit coupling a gap in r²SCAN+rVV10 is usually too narrow, unless the bands are inverted, so it needn't be nearer the real one than the gap without."], "caution": "Some of these results are doubtful; see the notes after them.", "structure": {"cell": {"a": 13.019, "b": 4.34, "c": 13.323, "beta": 109.01}, "sites": [["Bi", "2e", 0.0502, 0.25, 0.3321], ["Bi", "2e", 0.424, 0.25, 0.8574], ["Bi", "2e", 0.6513, 0.25, 0.5651], ["Sb", "2e", 0.816, 0.25, 0.0295], ["Te", "2e", 0.0264, 0.25, 0.8834], ["Te", "2e", 0.2411, 0.25, 0.2613], ["Te", "2e", 0.388, 0.25, 0.0692], ["Te", "2e", 0.4337, 0.25, 0.6124], ["Te", "2e", 0.7548, 0.25, 0.2152], ["Te", "2e", 0.8688, 0.25, 0.5078]], "relaxed_in": "r²SCAN+rVV10", "starting_structure": "a calculated one from the Alexandria database", "slab": {"atoms": 40, "thickness_A": 21.4, "surface_cell": {"a": 4.34, "b": 15.3, "gamma": 90.0}}}, "values": {"surface_energy_J_per_m2": 0.3, "ionisation_energy_eV": 5.23, "electron_affinity_eV": 4.48, "ionisation_energy_hse06_eV": 5.36, "electron_affinity_hse06_eV": 4.41, "gap_at_face_eV": 0.75, "tensile_surface_stress_averaged_over_directions_N_per_m": 0.1, "outer_atoms_move_out_from_slab_middle_A": {"Te": 0.05}}, "ground_state": {"method": "r²SCAN+rVV10", "program": "dft", "energy_above_hull_meV_per_atom": 43, "magnetic_order": "none"}, "notes_on_the_results": {"notes": ["The values leave out spin–orbit coupling, which takes the crystal's gap from 0.75 to 0.40 eV, and can move both band edges. If it inverts the bands, the real face may have states that cross the gap."]}, "run_times": {"this_property": ["The learned potential PET-OMat, first guess at the structure, which DFT may not use (20 atoms): 7 s on 4 vCPUs (Intel Xeon).", "The learned potential PET-OMat, screening and relaxations of candidate slabs, 3 runs (at most 128 atoms): from 63 s (1 face) to 12 min (13 faces) on 16 vCPUs, summing to 15 min.", "r²SCAN+rVV10 relaxation in a fixed cell (40 atoms, 6 k-points, cell with vacuum, 9 steps): 7.7 min on 4 vCPUs (AMD EPYC 7R43).", "r²SCAN+rVV10 relaxation in a fixed cell (20 atoms, 12 k-points, cell with vacuum, 8 steps): 6 s on one H100 GPU.", "r²SCAN+rVV10 single point, 3 runs: from 50 s (20 atoms, 63 k-points) to 84 s (40 atoms, 14 k-points, cell with vacuum) on 4 vCPUs, summing to 3.1 min.", "r²SCAN+rVV10 single point (20 atoms, 84 k-points): 15 s on 16 vCPUs (AMD EPYC).", "r²SCAN+rVV10 relaxation in a fixed cell, 4 runs (cell with vacuum): from 38 s (20 atoms, 12 k-points, 8 steps) to 85 s (40 atoms, 12 k-points, 5 steps) on 16 vCPUs (AMD EPYC), summing to 4.5 min.", "r²SCAN+rVV10 single point, 7 runs: from 16 s (20 atoms, 14 k-points, cell with vacuum) to 77 s (60 atoms, 14 k-points, cell with vacuum) on 16 vCPUs (AMD EPYC), summing to 4.6 min.", "r²SCAN+rVV10 single point, 2 runs (20 atoms, 8 k-points, cell with vacuum): 37 to 40 s each on 4 vCPUs (AMD EPYC).", "r²SCAN+rVV10 single point with band energies, 4 runs: from 9 s (20 atoms, 36 k-points, bands at 1 k-point) to 2.4 min (60 atoms, 14 k-points, bands at 15 k-points, cell with vacuum) on 16 vCPUs (AMD EPYC), summing to 5.7 min.", "r²SCAN+rVV10 single point with band energies (20 atoms, 20 k-points, bands at 1 k-point): 27 s on 4 vCPUs (AMD EPYC).", "HSE06 single point with band energies (20 atoms, 18 k-points, bands at 5 k-points): 54 s on 32 vCPUs (AMD EPYC).", "HSE06 single point, 3 runs (cell with vacuum): from 1.8 min (20 atoms, 8 k-points) to 4.0 min (40 atoms, 4 k-points) on 16 vCPUs (AMD EPYC), summing to 8.0 min.", "Together these used 11 vCPU-hours and 6 s of an H100.", "These runs were for 3 cuts of its faces together."]}}